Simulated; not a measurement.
{"formula": "Ti3NbSe8", "space_group": "R-3m", "property": "plasma frequency and Fermi velocity", "method": {"name": "r²SCAN+rVV10", "program": "The DFT code and BoltzTraP2 26.3.1", "known_error": "In our tests on 28 metals, its plasma frequencies missed the measured ones by 13% in the median and were mostly too high, most of all in the magnets Fe and FeSn, at 1.7 and 2.6 times the measured."}, "notes": ["BoltzTraP2 interpolated the bands from 13015 irreducible k-points. The sums over the Fermi surface are at 300 K, without spin–orbit coupling. The plasma frequency is Drude's, unscreened. All electrons are taken to have one mean free path λ, which isn't calculated. Correlations that make electrons heavier are left out."], "values": {"plasma_frequency_eV": 2.74, "rms_fermi_velocity_1e5_m_per_s": 3.8, "resistivity_times_mean_free_path_1e-16_ohm_m2": 26.4, "lowest_plasma_frequency_eV": 1.07, "highest_plasma_frequency_eV": 3.27, "resistivity_times_mean_free_path_along_best_axis_1e-16_ohm_m2": 18.8, "resistivity_times_mean_free_path_along_worst_axis_1e-16_ohm_m2": 137}, "structure": {"cell": {"a": 7.047, "c": 18.947}, "sites": [["Ti", "9d", 0.5, 0, 0.5], ["Nb", "3b", 0, 0, 0.5], ["Se", "6c", 0, 0, 0.2477], ["Se", "18h", 0.1646, 0.8354, 0.084]], "relaxed_in": "r²SCAN+rVV10", "starting_structure": "a calculated one from the Alexandria database"}, "ground_state": {"method": "r²SCAN+rVV10", "program": "dft", "energy_above_hull_meV_per_atom": 25, "magnetic_order": "none"}, "notes_on_the_results": {"notes": ["The plasma frequency is 3.27 eV in the ab plane and 1.07 along c, with a root mean square of 2.74. On their own k-mesh, these sums have 0.45 states per eV and atom at the Fermi level.", "The resistivity times λ is 18.8 × 10⁻¹⁶ Ω m² in the ab plane and 137 along c, with a harmonic mean of 26.4.", "The remaining notes are on the crystal's structure and ground state.", "The crystal's relaxation began in space group C2/m with 12 atoms in the primitive cell, and ended within 0.03 Å of the higher symmetry of space group R-3m."]}, "run_times": {"this_property": ["r²SCAN+rVV10 single point with band energies, 24 runs (12 atoms, 180 k-points): from 15 s (bands at 82 k-points) to 67 s (bands at 1,301 k-points) on 16 vCPUs, summing to 18 min.", "BoltzTraP2, band interpolation and Boltzmann transport, 4 runs (12 atoms, 7 bands): from 4 s (82 irreducible k-points) to 12 s (1,620 irreducible k-points) on 4 vCPUs (AMD EPYC), summing to 25 s.", "BoltzTraP2, band interpolation and Boltzmann transport, 2 runs (12 atoms, 7 bands): 41 s (4,395 irreducible k-points) and 14 min (13,015 irreducible k-points) on 32 vCPUs.", "Together these used 12 vCPU-hours."]}}